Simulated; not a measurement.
{"formula": "Y2(CO3)3", "space_group": "I2_13", "property": "point defect", "of": {"defect": "Y vacancy"}, "method": {"name": "r²SCAN supercell at one k-point, searched from several starting structures in PBEsol, corrected for its size, and set against HSE06's band edges", "program": "VASP 6.6.1, with our DFT code for the band edges and the permittivity, and pydefect 0.10.1 for the correction"}, "notes": ["Each charge's spin was chosen at a k-point that splits degenerate levels, and in PBEsol unless another came close there, so a higher one may be the true one. Only the nearest neighbours are listed, so longer bonds may be left out.", "The remaining notes are on the crystal's structure and ground state.", "The gap in r²SCAN is typically 20 to 30% too narrow, by our tests."], "caution": "Some of these results are doubtful; see the notes after them.", "structure": {"cell": {"a": 9.12}, "sites": [["Y", "8a", 0.0281, 0.0281, 0.0281], ["C", "12b", 0.3371, 0, 0.25], ["O", "12b", 0.4778, 0, 0.25], ["O", "24c", 0.0032, 0.3723, 0.2694]], "relaxed_in": "r²SCAN", "starting_structure": "a guess, made by putting other elements into another crystal's structure, and relaxing or resizing it with learned potentials"}, "values": {"stable_charges": null, "transition_levels": null, "formation_energy_with_fermi_level_at_valence_band_top_eV": null, "formation_energy_with_fermi_level_in_mid_gap_eV": null}, "ground_state": {"method": "r²SCAN", "program": "our DFT code", "energy_above_hull_meV_per_atom": 0, "magnetic_order": "none"}, "notes_on_the_results": {"notes": ["Charges from +3 to −3 were calculated, in a supercell of 112 atoms whose images lie 12.9 Å apart. There, at one mean-value k-point, away from Γ, VASP relaxed 58 defect structures with PBEsol, and then, with r²SCAN, the best at each charge that the defect held. A relaxation stops, often at its first step in the second functional, once it is predicted to gain under 4 meV more in the first or 8 meV in the second, and that gain is counted. One that runs out of steps may have up to 50 meV left. The size correction (after Kumagai and Oba) uses a static permittivity of 7.4.", "The band edges are HSE06's, by our DFT code, 7.7 eV apart. Aligned by the mean electrostatic potential, HSE06's valence-band top lies 0.86 eV below r²SCAN's, and its conduction-band bottom 0.44 eV above r²SCAN's, whose gap is 6.43 eV with the supercell's settings. Unless it is said below, a deep level stays put while those edges move, so its depth changes by that edge's shift.", "The defect's levels aren't settled, since at a charge of +3 and −2 a run didn't finish or didn't settle.", "The study goes on without counting those runs of the defect, so none of the numbers below is settled. That leaves no calculated state at a charge of +3, though one there may be stable. It may lie far lower, so any formation energy below may be far too high, and any charge beyond those that were calculated is a guess. As the Fermi level rises through the gap, the defect's charge goes from +2 to +1, then −1, then −2, then −3. (+2/+1) lies 1.38 eV above the valence-band top and 6.35 eV below the conduction-band bottom. (+1/−1) lies 2.21 eV above the valence-band top and 5.52 eV below the conduction-band bottom. It takes more than one electron at once, but there the charge 0 lies 0.04 eV higher, so near that a negative U isn't shown. (−1/−2) isn't settled: it comes out 2.22 eV above the valence-band top and 5.51 eV below the conduction-band bottom, but would move towards the trapped hole's level by as much as that one is too deep. The crossing (−1/−3) doesn't depend on that, and lies 2.94 eV above the valence-band top. (−2/−3) lies 3.65 eV above the valence-band top and 4.07 eV below the conduction-band bottom: its hole traps itself on a single O (one with 1 C and 1 Y neighbours). That comes from the closed shell's own orbital, counted from the band edge, which avoids the self-interaction that spreads such a carrier. This level moves with that edge, so HSE06's shift is no part of its depth.", "At a charge of −3, its 9 nearest O (at first 2.35 to 2.55 Å away) move about 0.2 Å outwards, and its 3 nearest C (at first 2.83 Å away) move about 0.1 Å outwards. At a charge of −1, one O atom nearby moves 1.9 Å, and then has 1 C at 1.40 Å and 1 O at 1.47 Å, while one other O atom moves 1.7 Å towards the site. At a charge of +1, with two unpaired electrons and 98% of the atoms' spin on two O, one O atom nearby moves 2.2 Å, and then has 1 O at 1.22 Å, while 4 other O atoms move 1.2 to 1.6 Å. At a charge of +2, with one unpaired electron and 87% of the atoms' spin on three O, one O atom nearby moves 2.8 Å, into the empty site, and then has 1 O at 1.20 Å, while 3 other O atoms move 2.0 to 2.6 Å. At a charge of −2 the defect has the trapped hole. 69% of its orbital is on one O, with 19% on another O nearby. The first O's bond to C, of 1.25 Å, lengthens by 0.03 Å, and its bond to Y, of 2.24 Å, lengthens by 0.57 Å. The angle between those two bonds closes from 143° to 133°.", "Formation energy, not settled: 2.61 eV with the Fermi level in mid-gap (2.52 eV at the valence-band top and −8.99 eV at the conduction-band bottom), under the conditions of growth that favour the defect most, with a chemical potential, counted from the element at 0 K, of −9.24 eV for Y, in equilibrium with O₂ gas at 1000 K and 1 bar and solid CO₂ from the Materials Project. Under the conditions that favour it least, it costs 2.72 eV more. Where the energy is below zero, the defect would form until it had moved the Fermi level.", "At a charge of −2 the defect can capture an electron from the conduction-band bottom, which frees 4.07 eV. Its luminescence isn't settled, since its levels aren't, so these numbers are only for information. The atoms then move, by 5.6 amu^½ Å in mass-weighted distance, and give 1.78 eV to phonons, so the emission peaks at 2.30 eV. Of that relaxation, 0.48 eV is the correction for the cell's size, mostly for the ions' polarisation beyond it. The motion and its forces are only those within the cell. By the forces that set off that motion, the phonons' mean energy is 93 meV, and so the Huang–Rhys factor is 19. That makes the band 0.96 eV wide at half its height in the cold, and 0.99 eV at 300 K. The two states' parabolas cross 0.74 eV up, which is the classical barrier to capture without light. Any error in HSE06's gap passes into these energies.", "At a charge of +3, +2 and +1 at least one starting structure didn't settle, or rearranged the whole cell, and is left out. At a charge of −1 or above, the vacancy's holes can bond the anions around it in many ways. So further starting structures brought those anions together, or moved one towards the empty site. The most promising new structures, if any, were also relaxed in r²SCAN, and count where it finds them clearly lower. A still lower one isn't ruled out."], "on_the_method": {"known_error": "This sort of defect wasn't checked systematically, but donors' levels deeper than 0.1 eV were 0.4 eV from measured ones on average, and anion vacancies' 0.6 eV; formation energies were 0.5 eV off for Schottky and Frenkel pairs, nearly all in halides, and a like calculation of neutral oxygen vacancies was 0.8 eV off."}}, "run_times": {"this_property": ["Our DFT code, r²SCAN single point (28 atoms, 3×3×3 k-mesh): 11 s on 4 vCPUs (AMD EPYC).", "Our DFT code, HSE06 single point with band energies (28 atoms, 3×3×3 k-mesh, bands at 3 k-points): 75 s on 16 vCPUs (AMD EPYC).", "Our DFT code, r²SCAN single point with band energies (28 atoms, 4×4×4 k-mesh, bands at 4 k-points): 17 s on 4 vCPUs (AMD EPYC).", "Our DFT code, r²SCAN DFPT Γ-point phonons, permittivity and Born charges with their ground state (28 atoms, 3×3×3 k-mesh, further k-points of its own for the field's response): 43 s on 16 vCPUs (AMD EPYC).", "pydefect, finite-size charge corrections, 74 runs: 2 to 4 s each on 4 vCPUs, summing to 3.1 min.", "Its runs, timed or not, include those on the perfect crystal, and any on an element, but not those behind its hull of competing phases."]}}